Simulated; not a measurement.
{"formula": "NbPt9Sn2", "space_group": "P4/mmm", "property": "relaxed structure and formation energy", "method": {"name": "r²SCAN", "program": "our DFT code", "known_error": "On alloys and other crystals with few anions or none in our tests, it missed measured formation enthalpies by 0.05 eV per atom and volumes by 1.5% on average. Its competing phases and elements may have used any of our builds. Put on one zero, their energies agreed within 0.13 meV per atom in nine of ten, but about one magnetic run in fifty ended in another state."}, "notes": ["A learned potential took the relaxation's first steps, and DFT finished it. No distortion of lower symmetry was looked for, except any that an order of spins or orbitals brings, so the crystal may be unstable against one.", "The values with spin–orbit coupling rest on a further run, with no atom moved. All the others leave it out. In our tests on six compounds, our DFT code and VASP differed by 0.01 eV per atom on average in the coupling's effect on the formation energy.", "The hull is built from a list of measured and predicted phases of these elements, in the same method. Most of those were relaxed by a learned potential and then loosely by DFT, which in a few left the potential's cell as it was.", "In our tests the cohesive energies of 22 transition metals missed by 0.4 eV per atom on average, and a compound carries its elements' errors in proportion.", "The states at the Fermi level are averaged over about 0.1 eV.", "A label such as Pt1 counts that element's sites, in the structure's order.", "The formation energy is relative to bcc Nb, fcc Pt and grey Sn.", "Our list of phases has no other structure of this formula, so none was compared.", "r²SCAN puts grey tin, the reference for Sn, about 0.1 eV per atom too far below white tin, the metal (against the real difference in Mehl et al., arXiv:2010.07168). So a metal's formation energy can be about 0.1 eV too high for each Sn atom, as our fit to measured intermetallics also finds, with a wide scatter. That changes its energy above the hull only where elemental Sn is a competing phase."], "structure": {"cell": {"a": 4, "c": 12.102}, "sites": [["Nb", "1a", 0, 0, 0], ["Pt", "1c", 0.5, 0.5, 0], ["Pt", "2e", 0, 0.5, 0.5], ["Pt", "2h", 0.5, 0.5, 0.3291], ["Pt", "4i", 0, 0.5, 0.1582], ["Sn", "2g", 0, 0, 0.3349]], "relaxed_in": "r²SCAN", "before_relaxation": {"source": "a calculated one from the Alexandria database", "space_group": "P4/mmm", "cell": {"a": 4.03, "c": 12.215}, "sites": [["Nb", "1a", 0, 0, 0], ["Pt", "1c", 0.5, 0.5, 0], ["Pt", "2e", 0, 0.5, 0.5], ["Pt", "2h", 0.5, 0.5, 0.3289], ["Pt", "4i", 0, 0.5, 0.1581], ["Sn", "2g", 0, 0, 0.3348]]}}, "values": {"formation_energy_eV_per_atom": -0.483, "energy_above_hull_meV_per_atom": 20, "cohesive_energy_eV_per_atom": 5.82, "band_gap_eV": 0.0, "states_at_fermi_level_per_eV_per_atom": 0.4, "unenhanced_sommerfeld_coefficient_mJ_per_K2_per_mol_of_atoms": 0.94, "density_g_per_cm3": 17.89, "volume_Å3_per_atom": 16.13, "magnetic_order": "none", "formation_energy_with_spin_orbit_eV_per_atom": -0.45, "band_gap_with_spin_orbit_eV": 0.0, "states_at_fermi_level_with_spin_orbit_per_eV_per_atom": 0.4, "dimensions_of_bonding": 3, "is_polar": false, "nearest_neighbours_Å": {"Nb–Pt": 2.77, "Pt–Pt": 2.77, "Pt–Sn": 2.83}, "neighbours": {"Nb": "12 Pt (8 at 2.77 and 4 at 2.83 Å) [cuboctahedron]", "Pt1": "8 Pt at 2.77 Å and 4 Nb at 2.83 Å [cuboctahedron]", "Pt2": "4 Sn at 2.83 Å and 8 Pt (4 at 2.83 and 4 at 2.88 Å) [cuboctahedron]", "Pt3": "4 Sn at 2.83 Å and 8 Pt at 2.88 Å [cuboctahedron]", "Pt4": "2 Nb at 2.77 Å, 8 Pt (2 at 2.77, 4 at 2.83 and 2 at 2.88 Å) and 2 Sn at 2.93 Å [cuboctahedron]", "Sn": "12 Pt (8 at 2.83 and 4 at 2.93 Å) [cuboctahedron]"}, "shortest_distances_of_other_pairs_Å": {"Sn–Sn": 4.0, "Nb–Nb": 4.0}, "lowest_mixture_of_other_formulas": [{"formula": "Pt3Sn", "space_group": "Pm-3m", "share_of_atoms": 0.667, "formation_energy_eV_per_atom": -0.393, "structure_is_from": "the Materials Project"}, {"formula": "NbPt3", "space_group": "Pmmn", "share_of_atoms": 0.333, "formation_energy_eV_per_atom": -0.724, "structure_is_from": "the Materials Project"}], "energy_above_that_mixture_meV_per_atom": 20}, "notes_on_the_results": {"notes": ["No lower state came from starting with parallel or opposed spins. The first, coarse run had moments, which died in the relaxation."]}, "run_times": {"relaxation_and_ground_state": ["The learned potential PET-MAD, first guess at the structure, which DFT may not use (12 atoms): 11 s on 4 vCPUs (Intel Xeon).", "Our DFT code, r²SCAN single point, 9 runs (12 atoms): from 8 s (196 k-points, light settings) to 31 s (486 k-points) on 4 vCPUs (Intel Xeon), summing to 2.7 min.", "Our DFT code, r²SCAN single point, 3 runs (24 atoms, spin-polarised, light settings): from 18 s (128 k-points) to 46 s (98 k-points) on 16 vCPUs (Intel Xeon), summing to 89 s.", "Our DFT code, r²SCAN relaxation, 2 runs (12 atoms, 196 k-points, spin-polarised, 5 steps): 14 to 23 s each on 16 vCPUs (Intel Xeon).", "Our DFT code, r²SCAN single point with band energies (12 atoms, 256 k-points, bands at 126 k-points): 15 s on 16 vCPUs (Intel Xeon).", "Our DFT code, r²SCAN single point with density of states (12 atoms, 150 k-points, 1,200-point k-mesh for the density of states): 10 s on 16 vCPUs (Intel Xeon).", "Our DFT code, r²SCAN+SOC single point with density of states (12 atoms, 150 k-points, 1,200-point k-mesh for the density of states): 38 s on 16 vCPUs (Intel Xeon).", "Together these used 62 vCPU-minutes."]}}